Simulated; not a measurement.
{"formula": "Ba4Np3S10", "space_group": "I4/mmm", "property": "refractive index and optical absorption", "method": {"name": "r²SCAN+rVV10 by independent particles, moved to HSE06's gap, without excitons, local fields, phonons or spin–orbit coupling", "program": "dft", "known_error": "We have no test on magnets, and in our tests on 54 other crystals with direct gaps over 1.2 eV, it missed the refractive index measured below the gap by 3% on average."}, "notes": ["In a magnet one shift for all transitions is crude, and those within an ion's own shell, which colour many such crystals, are missing. With Np, spin–orbit coupling could lower the edge by anything from almost nothing to about 1.2 eV, and no value from this spectrum is corrected for that. If p, d or f levels of Np form a band edge, spin–orbit coupling mixes them, which can brighten a weak or forbidden transition, though not one that parity forbids. r²SCAN+rVV10 misplaces the f levels of Np, so the transitions from or to them are unreliable.", "Spin–orbit coupling, which is left out, splits a partly filled f shell, and may change the gap and this spectrum markedly.", "The onsets share the error of HSE06's gap. We have no test on such magnets, and in our tests on four magnetic dioxides of actinides HSE06 missed the measured gap by 0.3 eV on average.", "The remaining notes are on the crystal's structure and ground state.", "A partly filled 5f shell has several states in r²SCAN, and a calculation can end in one that is up to 0.1 eV per atom above the lowest, with another gap and another ranking of the magnetic orders.", "The ground state's moments on neptunium are the spins alone, without the orbital moments that spin–orbit coupling brings. The real moments on neptunium, and their order, may be quite different, or they may vanish.", "r²SCAN puts the filled 5f levels of neptunium too high and the empty ones too low, so the real gap may be much wider than r²SCAN's.", "With spin–orbit coupling a gap in r²SCAN+rVV10 is usually too narrow, so it needn't be nearer the real one than the gap without.", "r²SCAN+rVV10 can choose the wrong magnetic order, or give one to a crystal that really has none."], "caution": "Some of these results are doubtful; see the notes after them.", "values": {"refractive_index_at_long_wavelengths": 2.42, "electronic_permittivity": 5.85, "refractive_index_at_589_nm": 2.64, "refractive_index_at_589_nm_by_polarisation": {"across c": 2.63, "along c": 2.65}, "birefringence_at_long_wavelengths": 0.025, "birefringence_at_589_nm": 0.023, "abbe_number": null, "onset_of_direct_absorption_at_1_per_μm_eV": 2.56, "onset_above_band_gap_eV": 0.15, "onset_of_direct_absorption_at_10_per_μm_eV": 2.93, "direct_absorption_at_589_nm_per_μm": 0, "efficiency_of_an_ideal_solar_cell_0.5_μm_thick_by_direct_absorption_percent": 11.1}, "structure": {"cell": {"a": 5.221, "c": 36.433}, "sites": [["Ba", "4e", 0, 0, 0.2994], ["Ba", "4e", 0, 0, 0.4306], ["Np", "2a", 0, 0, 0], ["Np", "4e", 0, 0, 0.1441], ["S", "4c", 0, 0.5, 0], ["S", "4e", 0, 0, 0.0716], ["S", "4e", 0, 0, 0.2159], ["S", "8g", 0, 0.5, 0.1408]], "relaxed_in": "r²SCAN+rVV10", "starting_structure": "a calculated one from the Alexandria database"}, "ground_state": {"method": "r²SCAN+rVV10", "program": "dft", "energy_above_hull_meV_per_atom": 68, "magnetic_order": "antiferromagnetic"}, "notes_on_the_results": {"notes": ["Every transition is moved up by 1.11 eV, which makes the least direct gap 2.41 eV, as in HSE06. That is also its band gap.", "The transition across r²SCAN+rVV10's least direct gap is forbidden or nearly so: its Kane energy 2|p|²/m is under 0.01 eV. The first transition at that point whose mean Kane energy is 1 eV or more lies 1.00 eV higher.", "The polarisations' onsets lie close together: their spread, from where one reaches 1 per μm to where all do, is 0.02 eV.", "Up to 9 eV, the mean ε₂, smoothed by 0.1 eV, has peaks of 6.8 at 3.5 eV and 6.9 at 6.1 eV.", "The mean index rises by 0.3308 from 656 to 486 nm, for an Abbe number of 5.0, which doesn't count, since the crystal absorbs at or near those wavelengths.", "Sunlight (AM1.5G) offers 7.4 mA/cm² above the band gap of 2.41 eV, of which a film 500 nm thick on a mirror, with no reflection at its front, absorbs 5.8. With only the radiative loss of a perfect absorber with that gap, a film's efficiency would be 11.1%.", "The order of its spins splits polarisations that the given structure makes alike, so the spread of the onsets is unsure, and the birefringence may owe something to that order.", "The remaining notes are on the crystal's structure and ground state.", "The ground state's band edges weren't searched for again with spin–orbit coupling, so its gap with that may be too wide."]}, "run_times": {"this_property": ["HSE06 single point with band energies, 2 runs (34 atoms, 9 k-points, bands at 7 k-points, spin-polarised): 13 to 21 min each on 32 vCPUs (Intel Xeon).", "PBEsol+U single point, 2 runs (34 atoms, 6 k-points, spin-polarised): 2.0 to 3.9 min each on 4 vCPUs (Intel Xeon).", "PBEsol+U search for the lowest filling of the orbitals (34 atoms, 6 k-points, spin-polarised, light settings): 16 min on 16 vCPUs (Intel Xeon).", "r²SCAN+rVV10 single point with independent-particle optics, 2 runs (34 atoms, 50 k-points, spin-polarised): 2.7 min (1 k-point for the optics, 165 empty bands) and 83 min (286 empty bands, k·p interpolation between the k-points) on 16 vCPUs (Intel Xeon).", "Together these used 45 vCPU-hours."]}}